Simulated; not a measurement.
{"film": "amorphous In–Ga–Zn oxide (In:Ga:Zn = 1:1:4)", "defect": "an oxygen vacancy", "method": "Plane-wave PAW DFT in VASP 6.6.1, with the potentials In_d, Ga_d_GW, Zn, O and H, at 450 eV, in a periodic amorphous cell of about 72 metal atoms, made self-consistent at the one k-point (¼, ¼, ¼). Each run begins with a rough one in PBEsol, which in a charged cell gives a BRMIX warning, as it starts from neutral atoms. Every run is a single point at a structure that r²SCAN relaxed in our DFT code, in a cell that a learned potential had quenched. A defect's structure is a minimum from a search about one site. It needn't be the lowest there, nor its charge the stable one. The cell has one defect for about 100 O, and a uniform background cancels any charge. Its O are matched to the perfect film's by the least movement, which also names any vacant site, and a distance from the defect is from the nearest of that site and its H. The O K edge is the absorption of X-rays by one O's 1s electron, in the dipole approximation, as the mean of three polarisations. The cell is made self-consistent, without spin, with a whole 1s electron or half of one taken from that O and from the cell, in the meta-GGA r²SCAN or LAK. With that density held, the empty levels are found at four special k-points. A line's energy is its level, plus the cost in total energy of the whole hole in the same functional, plus one constant for each method, which puts crystalline ZnO's highest peak at 537.6 eV, the median of seven published spectra, which span 1.1 eV. Lines are Gaussians, 1 eV wide at half height, and there are no vibrations or excitations of a second electron. Everything is for 528 to 548 eV. The edge is where the cross-section first reaches 0.25 Mb, the mean energy is weighted by it, and a peak is a maximum that stands out by 3% of the highest. An initial-state shift is the depth of r²SCAN's 1s level with no hole, less the mean in the perfect cell. For that, the levels of the half of the atoms that lie furthest from the defect are aligned with the perfect cell's. The O is the hydroxyl's, or at a vacancy the one within 4 Å whose level the vacancy changes most, up or down. It's compared with the O at the same site of the perfect film. A film's spectrum would be the mean over all its O. The initial-state shifts aren't corrected for the charged defect's periodic images or background. In, Ga and Zn count as bonded to O within 2.65, 2.35 and 2.5 Å, and to H within 2.45, 2.2 and 2.25, and H to O within 1.3.", "film's_making": "The film is modelled by 6 cubic, periodic and stoichiometric cells of 156 atoms, with no surface and no hydrogen of their own. A learned potential cooled each from a melt, at 10 K/ps from 1,900 to 700 K, at no pressure. 2 more of this film's cells were dropped for beginning to crystallise. r²SCAN relaxed the cells to zero pressure, though a cube keeps a shear stress of about 1 GPa, and aged them: it put a vacancy (neutral, and +2) or a proton at each O, or a hydride beside each metal atom, relaxed, undid that and relaxed again, and kept any form that was over 0.04 eV lower with no O–O or metal–metal bond. A wider search can still find lower ones. A sputtered or ALD film isn't made so, and its structure may differ.", "known_errors": "At three sites in r²SCAN with a whole hole, a 3×3×3 mesh in place of the four k-points changed the cross-section by 1% on average, and moved the edge and peaks by at most 0.1 eV, though a faint peak can come or go. No larger cell was tried, and no second code has repeated a spectrum.", "lab_check": "Six measured peaks of crystalline β-Ga₂O₃, In₂O₃ and Mg(OH)₂ were compared with our nearest ones. On the scale that we had fixed beforehand, from the highest peaks of ZnO and MgO, r²SCAN's with a whole hole were 1.0 eV off on average, or 30% of the peaks' spacing, which misses our bar of 15%. That matched different peaks of MgO, so after seeing the spectra we set the scale here on ZnO alone. On it the miss is 0.5 eV (15%) with a whole hole in either functional, which is no fresh test. Half a hole does as well on the oxides, but gives no separate first peak in the hydroxide. The heights weren't checked, and we found no measured spectrum of a film like these or of a defect.", "series": "O K edges: oxygen vacancies in amorphous In–Ga–Zn oxide (In:Ga:Zn = 1:1:4)", "cell": {"name": "cell 5, site 79", "atoms_with_no_defect": "In12 Ga12 Zn48 O84", "side_Å": 12.55, "film's_density_g/cm³": 5.7}, "charge": "+2", "metals_about_the_vacant_site_in_the_perfect_film": "GaZn3", "atoms_within_4_Å_of_the_defect_or_described_below,_by_their_numbers_in_this_cell,_xyz_in_Å": "the vacant site: 0.00 0.00 0.00; O 118: 0.35 -1.19 -1.05; O 135: 0.96 1.12 0.99; Ga 18: -0.53 1.76 -0.12; Zn 52: 1.85 0.13 -0.68; Zn 25: -1.45 -1.77 -0.07; O 125: -1.71 0.96 -1.44; Zn 42: 1.31 -0.51 2.04; O 133: 2.36 -1.41 0.52; O 78: -2.65 -0.75 0.96; Ga 23: 1.24 -2.66 -0.24; O 141: -1.82 2.11 1.12; In 2: -0.75 -0.92 -2.85; O 128: 0.26 3.12 -0.99; O 77: -0.32 -3.30 0.58; O 136: 2.53 1.56 -1.73; O 115: -2.26 -2.02 -1.82; O 114: 0.35 -1.70 3.19; In 7: -3.45 1.13 0.20; Zn 59: -1.88 1.43 2.84; O 113: 0.78 0.08 -3.83; Zn 31: 2.03 2.50 2.23", "O": "atom 135", "is": "the most changed O within 4 Å", "neighbours_(and_how_many_O_each_metal_has)": "Ga at 1.96 Å (4 O), Zn at 1.97 Å (4 O), Zn at 2.14 Å (4 O), Zn at 2.14 Å (4 O)", "from_the_defect_Å": 1.78, "in_the_perfect_film": "Zn at 1.90 Å (5 O), Zn at 1.90 Å (4 O), Zn at 1.94 Å (4 O)", "moved_from_there_Å": 1.76, "initial-state_shift_in_r²SCAN_eV": 0.85, "of_which_the_change_from_the_perfect_film_eV": 1.47, "absorption_in_the_perfect_film": {"cross-section_in_Mb_at_every_0.5_eV_from_528_eV": {"r²SCAN, whole hole": "0.00 0.00 0.00 0.00 0.01 0.04 0.09 0.17 0.34 0.57 0.81 0.98 0.98 0.93 0.93 0.91 0.79 0.65 0.60 0.57 0.54 0.46 0.39 0.38 0.40 0.43 0.48 0.49 0.46 0.46 0.49 0.47 0.46 0.47 0.44 0.42 0.44 0.44 0.43 0.42 0.43", "r²SCAN, half a hole": "0.00 0.00 0.00 0.02 0.04 0.08 0.13 0.22 0.35 0.54 0.77 0.88 0.89 0.97 1.10 1.13 0.99 0.87 0.81 0.74 0.66 0.57 0.49 0.49 0.48 0.52 0.56 0.54 0.53 0.56 0.56 0.55 0.57 0.55 0.50 0.51 0.51 0.49 0.48 0.48 0.48", "LAK, whole hole": "0.00 0.00 0.00 0.00 0.02 0.05 0.11 0.22 0.42 0.64 0.84 0.96 0.93 0.88 0.88 0.86 0.73 0.62 0.59 0.55 0.51 0.43 0.37 0.36 0.39 0.42 0.47 0.47 0.45 0.46 0.48 0.46 0.44 0.45 0.42 0.42 0.43 0.44 0.42 0.41 0.42"}, "peaks_in_eV_(and_Mb)": {"r²SCAN, whole hole": "533.7 (1.00), 541.3 (0.50), 543.1 (0.49)", "r²SCAN, half a hole": "535.3 (1.14), 544.0 (0.57)", "LAK, whole hole": "533.6 (0.96), 541.3 (0.48), 543.0 (0.48)"}, "edge_eV": {"r²SCAN, whole hole": 531.75, "r²SCAN, half a hole": 531.63, "LAK, whole hole": 531.58}, "mean_energy_eV": {"r²SCAN, whole hole": 538.71, "r²SCAN, half a hole": 538.84, "LAK, whole hole": 538.63}}, "absorption_with_the_defect": {"cross-section_in_Mb_at_every_0.5_eV_from_528_eV": {"r²SCAN, whole hole": "0.00 0.00 0.00 0.00 0.00 0.00 0.02 0.08 0.28 0.61 0.91 1.17 1.19 1.04 0.95 0.86 0.75 0.73 0.72 0.70 0.66 0.60 0.57 0.57 0.56 0.49 0.43 0.40 0.36 0.37 0.38 0.37 0.38 0.36 0.32 0.31 0.33 0.38 0.40 0.41 0.41", "r²SCAN, half a hole": "0.00 0.00 0.00 0.00 0.00 0.01 0.05 0.15 0.31 0.50 0.76 1.02 1.16 1.24 1.24 1.04 0.88 0.87 0.94 0.93 0.81 0.71 0.72 0.80 0.74 0.62 0.56 0.51 0.48 0.48 0.46 0.47 0.45 0.39 0.35 0.37 0.41 0.44 0.46 0.47 0.45", "LAK, whole hole": "0.00 0.00 0.00 0.00 0.00 0.00 0.03 0.11 0.35 0.68 0.97 1.17 1.12 1.00 0.91 0.81 0.72 0.70 0.67 0.65 0.61 0.57 0.54 0.55 0.55 0.48 0.41 0.38 0.35 0.37 0.37 0.38 0.38 0.36 0.32 0.31 0.34 0.37 0.38 0.39 0.40"}, "peaks_in_eV_(and_Mb)": {"r²SCAN, whole hole": "533.7 (1.22)", "r²SCAN, half a hole": "534.7 (1.26), 537.2 (0.95), 539.6 (0.80)", "LAK, whole hole": "533.6 (1.18)"}, "edge_eV": {"r²SCAN, whole hole": 531.95, "r²SCAN, half a hole": 531.81, "LAK, whole hole": 531.83}, "mean_energy_eV": {"r²SCAN, whole hole": 538.32, "r²SCAN, half a hole": 538.55, "LAK, whole hole": 538.25}}, "change_from_the_perfect_film_eV": {"edge": {"r²SCAN, whole hole": 0.19, "r²SCAN, half a hole": 0.18, "LAK, whole hole": 0.25}, "mean energy": {"r²SCAN, whole hole": -0.38, "r²SCAN, half a hole": -0.29, "LAK, whole hole": -0.37}}, "run_times": ["r²SCAN ground state, with core levels and field gradients, in VASP, 2 runs (155 to 156 atoms): 523 to 602 s each on 16 vCPUs (AMD EPYC).", "r²SCAN single point with a core hole, and its absorption at that density, in VASP, 2 runs (155 to 156 atoms): 1,874 to 2,096 s each on 16 vCPUs (AMD EPYC, Intel Xeon).", "r²SCAN single point with half a core hole, and its absorption at that density, in VASP, 2 runs (155 to 156 atoms): 1,504 to 2,054 s each on 16 vCPUs (AMD EPYC, Intel Xeon).", "LAK single point with a core hole, and its absorption at that density, in VASP, 2 runs (155 to 156 atoms): 1,808 to 1,845 s each on 16 vCPUs (Intel Xeon).", "LAK ground state, with core levels and field gradients, in VASP, 2 runs (155 to 156 atoms): 731 to 857 s each on 16 vCPUs (AMD EPYC)."]}